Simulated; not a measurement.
{"formula": "Ba6Au5Sb", "space_group": "Immm", "property": "relaxed structure and formation energy", "method": {"name": "r²SCAN", "program": "our DFT code", "known_error": "On alloys and other crystals with few anions or none in our tests, it missed measured formation enthalpies by 0.05 eV per atom and volumes by 1.5% on average. Its competing phases and elements may have used any of our builds. Put on one zero, their energies agreed within 0.13 meV per atom in nine of ten, but about one magnetic run in fifty ended in another state."}, "notes": ["A learned potential took the relaxation's first steps, and DFT finished it. No distortion of lower symmetry was looked for, except any that an order of spins or orbitals brings, so the crystal may be unstable against one.", "The values with spin–orbit coupling rest on a further run, with no atom moved. All the others leave it out. In our tests on six compounds, our DFT code and VASP differed by 0.01 eV per atom on average in the coupling's effect on the formation energy.", "The hull is built from a list of measured and predicted phases of these elements, in the same method. Most of those were relaxed by a learned potential and then loosely by DFT, which in a few left the potential's cell as it was.", "In our tests the cohesive energies of 22 transition metals missed by 0.4 eV per atom on average, and a compound carries its elements' errors in proportion.", "The states at the Fermi level are averaged over about 0.1 eV.", "A label such as Ba1 counts that element's sites, in the structure's order.", "The formation energy is relative to bcc Ba, fcc Au and rhombohedral Sb.", "Our list of phases has no other structure of this formula, so none was compared."], "structure": {"cell": {"a": 5.689, "b": 8.084, "c": 17.217}, "sites": [["Ba", "4g", 0, 0.2442, 0], ["Ba", "8l", 0, 0.2518, 0.3312], ["Au", "2b", 0, 0.5, 0.5], ["Au", "4i", 0, 0, 0.1675], ["Au", "4j", 0.5, 0, 0.3308], ["Sb", "2c", 0.5, 0.5, 0]], "relaxed_in": "r²SCAN", "before_relaxation": {"source": "a calculated one from the Alexandria database", "space_group": "Immm", "cell": {"a": 5.763, "b": 8.151, "c": 17.402}, "sites": [["Ba", "4g", 0, 0.2462, 0], ["Ba", "8l", 0, 0.2513, 0.3318], ["Au", "2b", 0, 0.5, 0.5], ["Au", "4i", 0, 0, 0.1682], ["Au", "4j", 0.5, 0, 0.3316], ["Sb", "2c", 0.5, 0.5, 0]]}}, "values": {"formation_energy_eV_per_atom": -0.852, "energy_above_hull_meV_per_atom": 51, "cohesive_energy_eV_per_atom": 3.51, "band_gap_eV": 0.0, "states_at_fermi_level_per_eV_per_atom": 0.74, "unenhanced_sommerfeld_coefficient_mJ_per_K2_per_mol_of_atoms": 1.75, "density_g_per_cm3": 8.1, "volume_Å3_per_atom": 33.0, "magnetic_order": "none", "formation_energy_with_spin_orbit_eV_per_atom": -0.838, "band_gap_with_spin_orbit_eV": 0.0, "states_at_fermi_level_with_spin_orbit_per_eV_per_atom": 0.71, "dimensions_of_bonding": 3, "is_polar": false, "nearest_neighbours_Å": {"Ba–Au": 3.44, "Ba–Sb": 3.52}, "neighbours": {"Ba1": "6 Au (2 at 3.46, 2 at 3.50 and 2 at 3.57 Å), 2 Sb at 3.52 Å and 6 Ba (1 at 3.95, 4 at 4.07 and 1 at 4.14 Å)", "Ba2": "7 Au at 3.44 to 3.53 Å, 1 Sb at 3.55 Å and 6 Ba (2 at 3.99, 1 at 4.01 and 3 at 4.07 Å)", "Au1": "8 Ba (4 at 3.46 and 4 at 3.53 Å)", "Au2": "8 Ba (6 at 3.48 and 2 at 3.50 Å)", "Au3": "8 Ba (2 at 3.44, 4 at 3.50 and 2 at 3.57 Å)", "Sb": "8 Ba (4 at 3.52 and 4 at 3.55 Å)"}, "shortest_distances_of_other_pairs_Å": {"Au–Au": 4.0}, "lowest_mixture_of_other_formulas": [{"formula": "BaAu", "space_group": "Pnma", "share_of_atoms": 0.639, "formation_energy_eV_per_atom": -0.789, "structure_is_from": "the Materials Project"}, {"formula": "Ba5AuSb3", "space_group": "P6_3/mcm", "share_of_atoms": 0.25, "formation_energy_eV_per_atom": -1.236, "structure_is_from": "our own calculations"}, {"formula": "Ba3Au5", "space_group": "Cmcm", "share_of_atoms": 0.111, "formation_energy_eV_per_atom": -0.81, "structure_is_by_analogy": true}], "energy_above_that_mixture_meV_per_atom": 51}, "notes_on_the_results": {"notes": ["No lower state came from starting with parallel or opposed spins."]}, "run_times": {"relaxation_and_ground_state": ["The learned potential PET-MAD, first guess at the structure, which DFT may not use (12 atoms): 13 s on 4 vCPUs (Intel Xeon).", "Our DFT code, r²SCAN single point, 9 runs (12 atoms): from 14 s (72 k-points, light settings) to 45 s (72 k-points, spin-polarised, light settings) on 4 vCPUs (Intel Xeon), summing to 4.4 min.", "Our DFT code, r²SCAN single point, 2 runs: 6 s (12 atoms, 240 k-points) and 15 s (24 atoms, 36 k-points, spin-polarised, light settings) on 16 vCPUs.", "Our DFT code, r²SCAN relaxation (12 atoms, 120 k-points, 4 steps): 10 s on 16 vCPUs (AMD EPYC).", "Our DFT code, r²SCAN single point with band energies (12 atoms, 135 k-points, bands at 116 k-points): 14 s on 16 vCPUs (AMD EPYC).", "Our DFT code, r²SCAN single point with density of states (12 atoms, 48 k-points, 384-point k-mesh for the density of states): 13 s on 16 vCPUs (Intel Xeon).", "Our DFT code, r²SCAN+SOC single point with density of states (12 atoms, 48 k-points, 384-point k-mesh for the density of states): 91 s on 16 vCPUs (Intel Xeon).", "Together these used 58 vCPU-minutes."]}}